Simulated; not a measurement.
{"formula": "Na2H2P2O6·6H2O", "space_group": "C2/c", "property": "lattice thermal conductivity", "of": {"temperature_K": 600}, "method": {"name": "the phonons' Boltzmann equation with three-phonon, four-phonon and isotope scattering, and wave-like tunnelling between branches, on forces from r²SCAN+rVV10", "program": "The DFT code, phono3py 4.13 and FourPhonon 1.3, with our own scripts for the force constants", "known_error": "In our tests near 300 K, some in PBEsol, crystals that were too anharmonic for this method or had imaginary modes came out at 0.3 to 4 times the measured value."}, "notes": ["An element's sites are numbered in the order in which the structure lists them.", "Wavevectors q are in the reciprocal axes of the conventional cell.", "The remaining notes are on the crystal's structure and ground state.", "The gap in r²SCAN+rVV10 is typically 20 to 30% too narrow, by our tests."], "caution": "Some of these results are doubtful; see the notes after them.", "structure": {"cell": {"a": 13.874, "b": 6.867, "c": 12.39, "beta": 115.31}, "sites": [["Na", "8f", 0.2389, 0.1174, 0.2367], ["H", "8f", 0.0076, 0.0206, 0.8886], ["H", "8f", 0.0281, 0.321, 0.6405], ["H", "8f", 0.0615, 0.1567, 1.0005], ["H", "8f", 0.1684, 0.223, 0.5456], ["H", "8f", 0.1744, 0.1321, 0.8981], ["H", "8f", 0.2064, 0.4284, 0.0499], ["H", "8f", 0.2197, 0.3718, 0.4046], ["P", "8f", 0.002, 0.3707, 0.1625], ["O", "8f", 0.0458, 0.1459, 0.9157], ["O", "8f", 0.0599, 0.1927, 0.1485], ["O", "8f", 0.0731, 0.4436, 0.6718], ["O", "8f", 0.11, 0.4007, 0.4329], ["O", "8f", 0.2175, 0.1438, 0.612], ["O", "8f", 0.2357, 0.1247, 0.8791]], "relaxed_in": "r²SCAN+rVV10", "starting_structure": "a measured one from the Crystallography Open Database"}, "values": {"conductivity_W_per_m_K": null}, "ground_state": {"method": "r²SCAN+rVV10", "program": "dft", "energy_above_hull_meV_per_atom": 22, "magnetic_order": "none"}, "notes_on_the_results": {"notes": ["The conductivity isn't settled, since the calculation gives its phonons a mean width of 30.3% of their frequencies, counting none as over 100%, which is too wide for the method, whose limit is 8%. That width may be the method's error, since the crystal has stiff bonds, with phonons up to 3639 cm⁻¹, and where such bonds swing, as in a molecular ion, this method can overstate four-phonon scattering. Without four-phonon scattering, whose calculated rates are unsure once they are so high, the mean width would be 6.7%. The fitted force constants give no imaginary phonon.", "Much of the heat would pass by tunnelling between modes, which this method overestimates in a crystal of weakly bound layers, chains or molecules. The solution itself came to 2.11 W/(m K), as a mean over directions. That and the figures below may be far off, and count as no values. In our tests, crystals that were too anharmonic mostly came out at 0.4 to 0.9 times their measured conductivities, but CuI at 4 times. The force constants were fitted to the forces in 70 randomly displaced supercells, with Born charges found by perturbation theory with r²SCAN.", "By direction, the solution came to 2.31 W/(m K) along a, 1.99 along b and 1.91 along c, and its principal values are 1.91, 1.99 and 2.43. The lowest lies 3° from c. The lowest isn't settled, since much of it is tunnelling between modes, which this method overestimates across weakly bound layers or chains.", "The heat capacity is 3.25 MJ/(m³ K). In displacements as large as classical thermal motion's, the cubic forces are 27% of the harmonic ones. The strongest bonds set that figure, which says little of a loosely held atom. Over all the modes, most of which carry little heat, the phonons' widths are on average 30.3% of their frequencies, and would be 6.7% without four-phonon scattering. Four-phonon collisions make 42% of the scattering of those that carry the heat.", "Half of the heat is carried by phonons below 52 cm⁻¹, and nine tenths below 181, in a spectrum that reaches 3639 and whose widest gap runs from 1720 to 2663. Half is carried by free paths of over 3.7 nm, in modes that hold 0.44% of the heat capacity. Half is carried by phonons that are faster than 2.6 km/s, and half by those that live longer than 1.2 ps. These medians follow whichever modes still carry the heat, so more scattering can raise them.", "By frequency, in steps of 50 cm⁻¹ from zero, the shares of the heat are 46, 37, 6, 2, 2, 2 and 3%, with 2% above 350. By branch, counted from the lowest at each wavevector, the first 6 carry 26, 24, 20, 4, 3 and 1%, and the other 174 together 22%.", "These are the 8 modes with the largest shares of the heat on this mesh of 90 wavevectors, each with its number of equivalent wavevectors, its frequency, speed and lifetime, and their joint share: branch 3 at q = (0, 1/5, 0), ×2, 53 cm⁻¹, 4.9 km/s, 2.2 ps, 5.8%; branch 1 at q = (0, 1/5, 0), ×2, 24 cm⁻¹, 2.5 km/s, 5.7 ps, 3.9%; branch 1 at q = (1/3, 0, 0), ×2, 24 cm⁻¹, 2.6 km/s, 5.0 ps, 3.2%; branch 2 at q = (1/3, 0, −1/3), ×2, 31 cm⁻¹, 3.0 km/s, 3.2 ps, 3.0%; branch 2 at q = (1/3, 0, 0), ×2, 25 cm⁻¹, 2.7 km/s, 4.4 ps, 2.9%; branch 3 at q = (1/3, 0, 0), ×2, 50 cm⁻¹, 5.0 km/s, 1.2 ps, 2.7%; branch 1 at q = (1/3, 0, −1/3), ×2, 28 cm⁻¹, 2.6 km/s, 3.7 ps, 2.7%; branch 2 at q = (1/3, 1/5, 0), ×4, 41 cm⁻¹, 3.0 km/s, 1.6 ps, 2.6%. The modes nearest Γ also stand for the longer waves that the mesh misses, so their shares, and those of the lowest frequencies, depend on the mesh. The four-phonon rates are sampled at random, so the lifetime and share of a mode that is scattered mostly that way can be far off.", "It would be 14% higher without four-phonon scattering, the same with one isotope of each element, and the same by relaxation times, which treat every collision as resisting the flow. Tunnelling between modes gives 85% of it, or 1.8 W/(m K), which is left out of the shares of the heat above. Our own correction for the longest sound waves, which phono3py's mesh samples poorly, gives 3% of the conductivity. In grains of 100 nm, whose walls scatter every phonon, it is 2.09 W/(m K), or 99% as much. That includes 1.8 W/(m K) of tunnelling, which was calculated again with the walls' scattering added to the modes' widths. Of the heat in those grains, tunnelling aside, half is carried below 52 cm⁻¹ and nine tenths below 194, and the lowest three branches carry 68%. Tunnelling isn't calculated again for the mean values without four-phonon scattering and with one isotope of each element, but is held at 1.8 W/(m K).", "By the fitted force constants, the lowest optical mode at Γ is 67 cm⁻¹, moving the atoms mostly along a, with 55% of its kinetic energy on O (14% on O2 and 11% on O5), 21% on Na and 21% on P; and the lowest mode of the waves that double the cell, at q = (0, 0, 1/2), is 42 cm⁻¹, moving the atoms mostly along a, with 60% of its kinetic energy on O (11% on O2 and 10% on O5), 20% on P and 16% on Na. A mode can be low because its atoms are heavy, so these shares needn't show which atom is held most loosely.", "At 600 K its phonons are strongly damped. Heat then also shifts their frequencies, which is left out, and can change the value by a third or more. The widths and the four-phonon share may be too high, and the conductivity too low, since the crystal has stiff bonds, with phonons up to 3639 cm⁻¹, and where such bonds swing, as in a molecular ion, this method can overstate four-phonon scattering. Hydrogen's zero-point motion is large, and its effect on the force constants is left out. In our test, r²SCAN gave LiH 1.5 times its measured conductivity, and NaH 3 times a pressed pellet's.", "A separate calculation of its harmonic spectrum, by frozen waves, found no imaginary mode at its own wavevectors.", "The remaining notes are on the crystal's structure and ground state.", "Its volume ends 5% smaller than in the measured structure from which it began. The calculation leaves out thermal and zero-point expansion."]}, "run_times": {"this_property": ["Drawing of randomly displaced supercells: 12 s on 4 vCPUs (Intel Xeon).", "r²SCAN+rVV10 single point, 74 runs: from 9 s (180 atoms, 1 k-point) to 92 s (300 atoms, 6 k-points) on 16 vCPUs (Intel Xeon), summing to 28 min.", "r²SCAN DFPT permittivity and Born charges with their ground state (60 atoms, 25 k-points, further k-points of its own for the field's response): 38 s on 16 vCPUs (Intel Xeon).", "phono3py and FourPhonon, phonon Boltzmann transport with three-phonon scattering and randomly sampled four-phonon processes, after a fit of force constants to given forces (60 atoms, 90 three-phonon q-points): 36 min on 32 vCPUs (Intel Xeon).", "Together these used 27 vCPU-hours."]}}